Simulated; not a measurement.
{"formula": "Tm2Mn3Si5", "space_group": "P4/mnc", "property": "surface energy and work function", "of": {"face": "(1 0 1)", "termination": "Tm2Si2, with 2 Si at 0.53 Å beneath it as cut"}, "method": {"name": "r²SCAN on a slab", "program": "our DFT code", "known_error": "In our r²SCAN tests on four faces of Fe and Ni, work functions were 0.25 to 1.0 eV too low, and Fe's mean surface energy matched measurement; other magnets' are untested."}, "notes": ["The slab was started in the crystal's magnetic order, and no other was tried at the face.", "The surface stress is rough: in our test on one face of a metal, it went from 0.8 to 1.9 N/m with the mesh and the thickness.", "The moments are sizes, for each element's outermost atoms, however deep those lie. Each is within a sphere whose radius is about 0.4 of its atom's shortest bond, so a change in that bond at the face changes the value by that alone.", "The cut breaks 19.2 Tm–Si (2.89 to 3.15 Å), 9.6 Tm–Mn (3.08 to 3.16 Å), 6.4 Mn–Si (2.36 to 2.46 Å), 6.4 Si–Si (2.40 to 2.60 Å) and 1.6 Mn–Mn (2.67 to 2.77 Å) bonds per nm², for the two new faces together.", "The slab is bare and stoichiometric. A learned potential (PET-OMat) chose its cut and starting positions, from which r²SCAN relaxed it. A reconstruction may have been missed, and no other thickness was tried.", "The remaining notes are on the crystal's structure and ground state.", "Tm is calculated as trivalent, with its 4f electrons held in the core, so their moment and levels are left out. Its PAW file is pslibrary's, regenerated with an added f projector that was set by agreement with VASP.", "r²SCAN can give a metal moments that are too large, or that the real one lacks, and can choose the wrong order."], "caution": "The crystal's structure or ground state is in some doubt; see the notes after the results.", "structure": {"cell": {"a": 10.527, "c": 5.439}, "sites": [["Tm", "8h", 0.074, 0.24, 0], ["Mn", "4d", 0, 0.5, 0.25], ["Mn", "8h", 0.3613, 0.6181, 0], ["Si", "4e", 0, 0, 0.2252], ["Si", "8g", 0.1757, 0.6757, 0.25], ["Si", "8h", 0.1829, 0.4779, 0]], "relaxed_in": "r²SCAN", "starting_structure": "a calculated one from the Materials Project", "slab": {"atoms": 120, "thickness_A": 14.5, "surface_cell": {"a": 10.53, "b": 11.85, "gamma": 90.0}}}, "values": {"surface_energy_J_per_m2": 1.37, "work_function_eV": 3.73, "tensile_surface_stress_averaged_over_directions_N_per_m": 0.8, "outer_atoms_move_out_from_slab_middle_A": {"Si": -0.1, "Tm": -0.16}, "moment_within_spheres_of_topmost_atoms_μB": {"Mn": 2.88}, "their_moment_within_spheres_in_the_crystal_μB": {"Mn": 1.85}}, "ground_state": {"method": "r²SCAN", "program": "our DFT code", "energy_above_hull_meV_per_atom": 0, "magnetic_order_without_4f_moments": "ferrimagnetic", "kind_of_order_is_decided_in_this_method": false}, "notes_on_the_results": {"notes": ["The remaining notes are on the crystal's structure and ground state.", "Learned potentials relaxed some other structures of this formula and put them higher, and DFT didn't calculate them, so one may still be lower.", "The magnetic order is undecided, since the lowest states are too close to rank with confidence.", "In its magnetic order, a distortion shifts atoms by up to 0.06 Å, which is averaged out in the structure that is given."]}, "run_times": {"this_property": ["The learned potential PET-OMat, first guess at the structure, which DFT may not use (40 atoms): 13 s on 4 vCPUs (Intel Xeon).", "The learned potential PET-OMat, screening and relaxations of candidate slabs, 4 runs: from 61 s (at most 96 atoms, 1 face) to 3.4 min (at most 160 atoms, 8 faces) on 16 vCPUs (AMD EPYC), summing to 8.4 min.", "Our DFT code, r²SCAN relaxation in a fixed cell, 5 runs (spin-polarised, cell with vacuum): from 5.5 min (40 atoms, 28 k-points, 7 steps) to 16 min (120 atoms, 16 k-points, 5 steps) on 16 vCPUs (Intel Xeon), summing to 52 min.", "Our DFT code, r²SCAN single point, 8 runs (spin-polarised): from 3.5 min (40 atoms, 420 k-points) to 33 min (80 atoms, 40 k-points, cell with vacuum) on 16 vCPUs (Intel Xeon), summing to 98 min.", "Together these used 42 vCPU-hours.", "These runs were for 5 cuts of its faces together."]}}